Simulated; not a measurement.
{"material": "amorphous SiO₂/largely crystalline HfO₂ with an oxide layer of 75% Dy and 25% Sr", "family": "dipole layers between amorphous silica and largely crystalline hafnia", "design": {"dopant": "Dy", "codopant": "Sr", "share": 25}, "added_cations_1e14_per_cm2": {"Dy": 5.44, "Sr": 1.81}, "method": "Learned potentials made this structure. NEP89 quenched the two films, and PET-MAD relaxed them, and then, with every mass set to 25 u, melted the middle of the stack at 5000 K, held it at 3200 K for 4.5 ps, cooled it to 1400 K in 9 ps and then to 100 K, and relaxed it. r²SCAN in our DFT code at 500 eV (PAW, Γ point, dipole correction) then relaxed it for up to 12 steps, towards 0.12 eV/Å. Atoms tagged 0 stayed where the potentials put them, and those tagged 2 moved as one body. The undoped stacks' and crystalline oxides' values were calculated beforehand in our DFT code, with the same PAW files. A threshold shift is the vacuum step of a blank, which is the same stack with a layer of HfO₂, less this stack's. The learned potential is poor for open 4f shells, so it melted Y in place of Dy, and only the DFT relaxation tells the two apart. There Dy is trivalent, with its 4f electrons held in the core, so their levels are left out of the gap.", "check_against_measurements": "This method missed its check: for six elements, differences between mean shifts were 0.32 V off, where 0.25 was allowed and predicting no change gives 0.44. That supports a large change's direction, and not its size. The other quantities are unchecked. Measured with Dy alone, in other stacks: about −0.25 V from a 1 nm cap, of which an unknown share reached the interface (Van Elshocht et al., Journal of Vacuum Science and Technology B 27, 209, 2009). Measured with Sr alone, in other stacks: the most negative of five caps of unknown dose (Kirsch et al., Applied Physics Letters, 2008), whose shifts were 0.25 to 0.6 V in size (Sivasubramani et al., VLSI Symposium 2007).", "limits": "There is no silicon channel, gate metal or fixed charge, and the layer was put at the interface by hand. The potentials have no explicit long-range electrostatics. PET-MAD's energies favour large dipoles more than r²SCAN's do, so it probably exaggerates differences between layers. The slab's free faces can set its gap. The melt's height is fixed by an assumed volume for each oxide, which the added thickness mostly repeats.", "note": "This is one small glass. Its step scatters from glass to glass by 0.6 to 1.2 V, depending on the layer, so only the mean of many is a prediction. A state's shares are as our DFT code divides it among the atoms, and another division would give other shares.", "caution": "Some of these results are doubtful; see the notes after them.", "zero_of_the_shifts": "The blank only adds HfO₂ to HfO₂, which should shift nothing, yet its vacuum step lies 0.26 ± 0.05 V from that of the stack with no layer, for an unknown cause. So the zero of these shifts is unsure by about that much, and those from the blank were mostly more negative than the measured ones.", "threshold_shift_of_all_cells_V": {"mean": -0.654, "standard_error": 0.077, "cells": 128, "mean_from_the_stack_with_no_layer": -0.39}, "r2SCAN": {"vacuum_step_hafnia_less_silica_eV": -1.413, "slab_gap_eV": 3.942, "highest_filled_state_shares": {"O": 0.94, "Si": 0.05, "Hf": 0.0, "Dy": 0.0, "Sr": 0.01}, "lowest_empty_state_shares": {"O": 0.55, "Si": 0.03, "Hf": 0.13, "Dy": 0.25, "Sr": 0.04}, "threshold_shift_V": -0.445, "largest_force_left_eV_per_angstrom": 0.109, "dopants": {"Dy": {"effective_coordination_number": 5.07, "oxygen_bond_angstrom": 2.247, "share_of_its_oxygens_on_Si": 0.43, "share_of_its_oxygens_on_Hf": 0.57}, "Sr": {"effective_coordination_number": 3.21, "oxygen_bond_angstrom": 2.403, "share_of_its_oxygens_on_Si": 0.33, "share_of_its_oxygens_on_Hf": 0.67}}, "Si_O_Si_bridges": 43, "oxygens_on_one_Si": 10, "O_O_bonds": 0}, "structure_from_the_learned_potentials": {"cell_angstrom": [10.5, 10.5, 29.0], "elements": "O O Si O Si O O O O O Si Si O O O O O O O Si O O Si O O O O O Si O O O O Si O Si O Si O O Si O O O Si O O O Si O Si Si Si Si Si O O O O O O O O O Si Si Si Si O Si O Si Hf O O O Hf Hf O O O O O O Hf Hf O O O O O O O O O O O O O O O Hf Hf O O Hf Hf O O Hf Hf O O O Hf O O Hf Hf Hf O Hf O O O O O Hf O O Hf Hf O Hf O O O O Hf Hf O O Hf Hf O O O Dy Dy Dy O Dy O Dy O Sr O Sr O O O Dy O", "tags": "0001001101111000001110110011010100000101011001001011111111001111100000001122122121212221211112212222221121111222212211221121211222112111121211121111111111111111111", "positions_angstrom": [[3.497, 2.172, 6.272], [4.709, 10.22, 8.599], [0.591, 2.062, 8.634], [7.433, 2.581, 9.234], [2.102, 1.363, 6.282], [1.678, 7.81, 5.174], [0.827, 2.17, 10.183], [4.55, 1.836, 13.201], [9.574, 1.588, 8.29], [8.496, 0.712, 10.618], [6.1, 3.411, 9.147], [10.2, 5.822, 12.188], [5.588, 3.794, 10.631], [1.025, 2.388, 5.617], [9.637, 4.157, 6.365], [4.038, 8.484, 5.826], [7.383, 0.137, 8.241], [5.687, 0.768, 6.432], [4.683, 8.443, 10.513], [5.039, 5.062, 11.505], [10.159, 6.031, 10.512], [10.448, 8.305, 8.907], [4.398, 10.031, 10.224], [9.686, 4.294, 12.625], [1.365, 6.654, 7.555], [8.922, 6.267, 7.986], [8.332, 7.838, 10.29], [2.278, 7.651, 9.827], [2.509, 8.99, 5.932], [6.674, 8.265, 12.308], [2.26, 10.498, 5.407], [3.003, 0.108, 10.606], [4.19, 7.248, 8.203], [8.236, 1.189, 9.109], [9.948, 6.637, 5.64], [6.011, 10.142, 7.574], [7.526, 5.428, 5.946], [3.847, 7.306, 9.772], [5.747, 3.474, 6.347], [5.499, 10.095, 14.064], [4.978, 2.168, 6.887], [9.056, 6.94, 12.676], [1.068, 6.07, 13.0], [4.911, 2.234, 8.53], [9.001, 5.64, 6.494], [6.101, 5.837, 12.417], [5.216, 6.1, 6.307], [1.629, 1.094, 7.831], [9.819, 3.026, 13.666], [0.963, 3.523, 7.994], [5.743, 7.292, 13.241], [9.462, 7.043, 9.383], [5.635, 0.575, 12.821], [4.478, 3.376, 13.79], [8.238, 8.125, 11.905], [4.145, 5.887, 10.467], [4.008, 4.284, 12.511], [0.639, 3.116, 14.62], [6.573, 4.87, 8.4], [2.074, 9.091, 7.485], [1.013, 0.488, 16.348], [5.498, 0.268, 11.245], [9.714, 1.578, 12.897], [3.283, 3.684, 14.814], [8.596, 0.633, 12.21], [6.244, 4.941, 6.793], [4.938, 7.596, 6.835], [1.471, 7.997, 8.48], [6.199, 8.6, 7.107], [1.042, 6.544, 5.956], [1.518, 5.007, 5.672], [0.704, 3.779, 6.392], [9.804, 8.855, 19.723], [6.642, 2.36, 17.68], [6.297, 6.428, 22.01], [9.797, 3.905, 21.82], [6.327, 3.714, 19.609], [8.047, 5.313, 22.302], [8.042, 9.192, 23.756], [8.025, 7.772, 19.892], [6.297, 3.904, 21.819], [8.024, 2.489, 19.874], [2.796, 6.428, 22.012], [1.057, 2.481, 19.839], [4.546, 5.314, 22.302], [1.045, 0.065, 22.288], [8.05, 6.753, 23.822], [9.765, 2.329, 17.95], [9.796, 1.185, 22.002], [2.656, 2.289, 17.817], [8.001, 5.043, 20.087], [4.6, 2.544, 19.616], [4.575, 5.018, 20.123], [4.544, 9.193, 23.76], [4.546, 6.752, 23.826], [1.013, 10.276, 20.118], [6.294, 9.156, 21.807], [4.544, 3.939, 23.772], [9.796, 6.43, 22.0], [4.544, 1.497, 23.817], [9.797, 9.159, 21.805], [6.297, 7.903, 23.393], [4.412, 6.296, 18.318], [4.557, 10.292, 20.158], [2.796, 9.154, 21.806], [8.095, 6.328, 18.393], [9.822, 3.579, 19.748], [2.779, 5.019, 18.262], [6.195, 10.28, 18.213], [1.045, 5.313, 22.301], [9.797, 7.901, 23.388], [1.047, 3.939, 23.773], [1.046, 1.497, 23.819], [2.741, 7.569, 18.1], [2.796, 7.902, 23.393], [2.795, 1.18, 22.001], [9.873, 5.001, 18.339], [4.477, 0.99, 18.333], [9.796, 2.646, 23.4], [6.296, 2.646, 23.399], [4.332, 6.183, 16.294], [0.995, 0.966, 18.364], [8.045, 3.939, 23.775], [8.614, 3.112, 14.812], [2.794, 3.904, 21.817], [4.587, 7.76, 19.805], [6.244, 5.089, 18.098], [4.544, 0.064, 22.287], [1.041, 6.752, 23.823], [6.296, 1.18, 22.004], [8.059, 1.014, 18.421], [2.781, 3.654, 19.681], [8.046, 1.497, 23.821], [2.796, 8.884, 19.71], [1.026, 7.751, 19.929], [8.002, 10.313, 20.121], [9.808, 7.57, 18.026], [1.045, 9.192, 23.759], [1.108, 6.325, 18.383], [8.046, 0.067, 22.287], [6.402, 7.646, 17.818], [9.745, 10.242, 18.229], [6.283, 8.886, 19.698], [2.796, 2.646, 23.397], [7.792, 0.037, 16.178], [7.192, 1.157, 12.963], [1.084, 5.023, 20.163], [6.863, 1.866, 15.443], [6.3, 5.507, 15.761], [2.556, 1.761, 15.674], [4.633, 0.904, 16.275], [2.582, 5.918, 14.614], [6.482, 7.419, 14.713], [5.968, 9.245, 16.057], [4.166, 7.17, 13.504], [2.965, 2.372, 10.736], [8.887, 9.547, 12.493], [9.899, 9.2, 16.018], [1.031, 5.911, 16.284], [2.82, 10.305, 18.288], [5.867, 3.693, 14.523], [9.968, 4.29, 16.267], [8.316, 5.737, 16.428]]}, "structure_after_r2SCAN": {"cell_angstrom": [10.5, 10.5, 29.0], "elements": "O O Si O Si O O O O O Si Si O O O O O O O Si O O Si O O O O O Si O O O O Si O Si O Si O O Si O O O Si O O O Si O Si Si Si Si Si O O O O O O O O O Si Si Si Si O Si O Si Hf O O O Hf Hf O O O O O O Hf Hf O O O O O O O O O O O O O O O Hf Hf O O Hf Hf O O Hf Hf O O O Hf O O Hf Hf Hf O Hf O O O O O Hf O O Hf Hf O Hf O O O O Hf Hf O O Hf Hf O O O Dy Dy Dy O Dy O Dy O Sr O Sr O O O Dy O", "tags": "0001001101111000001110110011010100000101011001001011111111001111100000001122122121212221211112212222221121111222212211221121211222112111121211121111111111111111111", "positions_angstrom": [[3.497, 2.172, 6.272], [4.709, 10.22, 8.599], [0.591, 2.062, 8.634], [7.442, 2.578, 9.297], [2.102, 1.363, 6.282], [1.678, 7.81, 5.174], [0.831, 2.167, 10.181], [4.555, 1.695, 13.094], [9.574, 1.588, 8.29], [8.476, 0.544, 10.553], [6.111, 3.403, 9.14], [10.245, 5.698, 12.009], [5.571, 3.777, 10.612], [1.025, 2.388, 5.617], [9.637, 4.157, 6.365], [4.038, 8.484, 5.826], [7.383, 0.137, 8.241], [5.687, 0.768, 6.432], [4.659, 8.44, 10.503], [5.029, 5.052, 11.476], [10.224, 5.976, 10.37], [10.448, 8.305, 8.907], [4.393, 10.021, 10.193], [9.735, 4.145, 12.308], [1.365, 6.654, 7.555], [8.922, 6.267, 7.986], [8.35, 7.767, 10.202], [2.269, 7.647, 9.826], [2.509, 8.99, 5.932], [6.698, 8.204, 12.056], [2.26, 10.498, 5.407], [3.026, 0.107, 10.651], [4.19, 7.248, 8.203], [8.236, 1.189, 9.109], [9.948, 6.637, 5.64], [6.011, 10.142, 7.574], [7.526, 5.428, 5.946], [3.834, 7.299, 9.766], [5.747, 3.474, 6.347], [5.324, 9.763, 13.701], [4.978, 2.168, 6.887], [9.067, 6.775, 12.547], [1.105, 5.928, 12.811], [4.911, 2.234, 8.53], [9.001, 5.64, 6.494], [6.106, 5.808, 12.385], [5.216, 6.1, 6.307], [1.629, 1.094, 7.831], [9.94, 2.883, 13.332], [0.963, 3.523, 7.994], [5.705, 7.366, 13.039], [9.498, 7.02, 9.325], [5.612, 0.418, 12.667], [4.538, 3.242, 13.671], [8.273, 7.992, 11.804], [4.136, 5.867, 10.437], [4.001, 4.239, 12.475], [0.807, 2.962, 14.193], [6.573, 4.87, 8.4], [2.074, 9.091, 7.485], [1.146, 0.271, 15.905], [5.567, 0.293, 11.068], [9.748, 1.393, 12.702], [3.387, 3.473, 14.739], [8.597, 0.445, 12.13], [6.244, 4.941, 6.793], [4.938, 7.596, 6.835], [1.471, 7.997, 8.48], [6.199, 8.6, 7.107], [1.042, 6.544, 5.956], [1.518, 5.007, 5.672], [0.704, 3.779, 6.392], [9.965, 8.588, 19.28], [6.803, 2.189, 17.378], [6.453, 6.112, 21.565], [9.953, 3.588, 21.375], [6.492, 3.453, 19.155], [8.203, 4.996, 21.857], [8.198, 8.875, 23.311], [8.196, 7.478, 19.494], [6.453, 3.587, 21.374], [8.195, 2.194, 19.498], [2.952, 6.111, 21.567], [1.202, 2.198, 19.397], [4.702, 4.997, 21.857], [1.201, -0.251, 21.843], [8.206, 6.436, 23.377], [9.906, 2.081, 17.522], [9.952, 0.868, 21.557], [2.829, 1.992, 17.42], [8.15, 4.746, 19.643], [4.749, 2.273, 19.243], [4.734, 4.733, 19.666], [4.7, 8.876, 23.315], [4.702, 6.436, 23.38], [1.171, 9.993, 19.66], [6.45, 8.839, 21.362], [4.7, 3.622, 23.326], [9.952, 6.114, 21.555], [4.7, 1.18, 23.372], [9.953, 8.842, 21.36], [6.453, 7.586, 22.948], [4.554, 5.997, 17.884], [4.67, 9.996, 19.723], [2.952, 8.837, 21.361], [8.263, 6.078, 17.977], [9.964, 3.293, 19.314], [2.924, 4.734, 17.818], [6.356, 10.084, 17.867], [1.201, 4.996, 21.856], [9.953, 7.584, 22.942], [1.203, 3.623, 23.328], [1.202, 1.18, 23.374], [2.895, 7.291, 17.684], [2.952, 7.585, 22.948], [2.951, 0.863, 21.556], [10.025, 4.759, 17.949], [4.593, 0.735, 17.986], [9.952, 2.33, 22.955], [6.452, 2.329, 22.954], [4.51, 5.944, 15.877], [1.14, 0.701, 17.921], [8.201, 3.622, 23.33], [8.758, 3.013, 14.497], [2.95, 3.587, 21.372], [4.765, 7.478, 19.342], [6.424, 4.882, 17.642], [4.7, -0.253, 21.842], [1.197, 6.435, 23.378], [6.452, 0.864, 21.559], [8.222, 0.747, 18.037], [2.926, 3.37, 19.241], [8.202, 1.18, 23.376], [2.956, 8.604, 19.265], [1.185, 7.476, 19.531], [8.19, 10.004, 19.687], [9.978, 7.326, 17.614], [1.201, 8.875, 23.314], [1.258, 6.073, 18.005], [8.202, -0.25, 21.842], [6.628, 7.464, 17.387], [9.891, 9.987, 17.78], [6.461, 8.588, 19.259], [2.952, 2.329, 22.952], [7.919, -0.08, 15.815], [7.191, 0.936, 12.918], [1.254, 4.731, 19.732], [7.064, 1.837, 15.211], [6.526, 5.45, 15.292], [2.793, 1.418, 15.263], [4.856, 0.696, 15.933], [2.721, 5.728, 14.337], [6.549, 7.434, 14.446], [6.086, 9.166, 15.754], [4.136, 7.173, 13.254], [3.001, 2.378, 10.622], [8.932, 9.378, 12.465], [9.999, 9.028, 15.53], [1.182, 5.718, 15.924], [2.969, 10.01, 17.814], [5.985, 3.558, 14.245], [10.179, 4.11, 15.881], [8.53, 5.553, 16.003]]}, "notes_on_the_results": {"known_limit": "Where our DFT code holds a lanthanide's 4f shell in the core, it uses pslibrary's PAW files with an added f projector. That projector was set by agreement with VASP, so a repeat in VASP isn't wholly independent. "}, "run_times": ["melt and quench of 2 cells with the learned potential PET-MAD, 64 runs (163 atoms): 3,008 to 5,317 s each on 4 vCPUs (AMD EPYC, Intel Xeon).", "r²SCAN relaxation in our DFT code, 128 runs (163 atoms): 132 to 800 s each on 16 vCPUs (AMD EPYC, Intel Xeon).", "HSE06 single point in our DFT code, 4 runs (163 atoms): 485 to 1,202 s each on 16 vCPUs (AMD EPYC, Intel Xeon)."]}